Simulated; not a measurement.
{"formula": "Hg3SnTe2F6", "space_group": "P-3m1", "property": "relaxed structure and formation energy", "method": {"name": "r²SCAN+rVV10", "program": "dft", "known_error": "On layered crystals in our tests, it missed measured formation enthalpies by 0.08 eV per atom and volumes by 1.9% on average; but in 131 F-rich crystals, r²SCAN+rVV10, mostly without a U, made every volume smaller than the measured one, by 6% on average. Its competing phases and elements may have used any of our builds. Put on one zero, their energies agreed within 0.13 meV per atom in nine of ten, but about one magnetic run in fifty ended in another state."}, "notes": ["The values with spin–orbit coupling rest on a further run, with no atom moved. All the others leave it out.", "The hull is built from a list of measured and predicted phases of these elements, in the same method. Most of those were relaxed by a learned potential and then loosely by DFT, which in a few left the potential's cell as it was.", "The gap of a halide in r²SCAN+rVV10 is typically 25 to 35% too narrow, by our tests.", "With spin–orbit coupling a gap in r²SCAN+rVV10 is usually too narrow, so it needn't be nearer the real one than the gap without."], "caution": "Some of these results are doubtful; see the notes after them.", "structure": {"cell": {"a": 7.897, "c": 4.661}, "sites": [["Hg", "3e", 0.5, 0, 0], ["Sn", "1b", 0, 0, 0.5], ["Te", "2d", "1/3", "2/3", 0.2942], ["F", "6i", 0.1201, 0.8799, 0.2648]], "relaxed_in": "r²SCAN+rVV10", "before_relaxation": {"source": "a calculated one, made by putting other elements into a structure from the Materials Project or the Crystallography Open Database and relaxing it with the learned potential PET-OMat", "space_group": "P-3m1", "cell": {"a": 7.94, "c": 5.664}, "sites": [["Hg", "3e", 0.5, 0, 0], ["Sn", "1b", 0, 0, 0.5], ["Te", "2d", "1/3", "2/3", 0.2486], ["F", "6i", 0.1205, 0.8795, 0.2976]]}}, "values": {"formation_energy_eV_per_atom": -1.679, "energy_above_hull_meV_per_atom": 52, "cohesive_energy_eV_per_atom": 3.01, "band_gap_eV": 2.78, "gap_is_direct": false, "least_direct_gap_eV": 3.05, "density_g_per_cm3": 7.19, "volume_Å3_per_atom": 20.98, "magnetic_order": "none", "formation_energy_with_spin_orbit_eV_per_atom": -1.674, "band_gap_with_spin_orbit_eV": 2.68, "least_direct_gap_with_spin_orbit_eV": 2.92, "dimensions_of_bonding": 2, "is_polar": false, "nearest_neighbours_Å": {"Sn–F": 1.98, "Hg–Te": 2.66}, "neighbours": {"Hg": "2 Te at 2.66 Å (180° apart)", "Sn": "6 F at 1.98 Å [SnF₆ octahedron]", "Te": "3 Hg at 2.66 Å", "F": "1 Sn at 1.98 Å"}, "shortest_distances_of_other_pairs_Å": {"Hg–F": 2.93, "Hg–Hg": 3.95}, "lowest_mixture_of_other_formulas": [{"formula": "Hg2SnF6", "space_group": "P-1", "share_of_atoms": 0.477, "formation_energy_eV_per_atom": -2.155, "structure_is_by_analogy": true}, {"formula": "HgTe", "space_group": "F-43m", "share_of_atoms": 0.288, "formation_energy_eV_per_atom": -0.161, "structure_is_from": "the Materials Project"}, {"formula": "SnF3", "space_group": "C2/c", "share_of_atoms": 0.121, "formation_energy_eV_per_atom": -2.645, "structure_is_by_analogy": true}, {"formula": "TeF4", "space_group": "P2_12_12_1", "share_of_atoms": 0.114, "formation_energy_eV_per_atom": -2.272, "structure_is_from": "the Materials Project"}], "energy_above_that_mixture_meV_per_atom": -25}, "notes_on_the_results": {"notes": ["DFT reaches this structure both by itself and after a learned potential has taken the relaxation's first steps. No distortion of lower symmetry was looked for, except any that an order of spins or orbitals brings, so the crystal may be unstable against one.", "The crystal's relaxation moved far from the starting structure.", "The strongest bonds, judged by their lengths, form layers and separate SnF₆ groups, and the shortest contact between those is Te–F at 2.92 Å.", "The formation energy is relative to solid Hg, grey Sn, trigonal Te and F₂ molecules.", "The crystal lies 52 meV per atom above another structure of this formula, one from Alexandria in space group C2/m. That structure has a formation energy of −1.731 eV per atom and 20.2 Å³ per atom, and is listed with 12 atoms in its primitive cell. On its own mesh of k-points, that structure's gap is 2.8 eV in r²SCAN+rVV10.", "No moments survive from a start with parallel spins.", "The band gap is indirect, from M to a point near k = (0, 0, 0.06). The least direct gap lies at a point near k = (0, 0, 0.04). Here k is in the reciprocal axes of the conventional cell."]}, "run_times": {"relaxation_and_ground_state": ["The learned potential PET-MAD, first guess at the structure, which DFT may not use (12 atoms): 13 s on 4 vCPUs (AMD EPYC).", "r²SCAN+rVV10 single point, 2 runs (12 atoms, 36 k-points, spin-polarised): 10 to 14 s each on 4 vCPUs (Intel Xeon).", "r²SCAN+rVV10 relaxation, 4 runs (12 atoms): from 14 s (36 k-points, 4 steps) to 33 s (36 k-points, 7 steps) on 4 vCPUs, summing to 97 s.", "r²SCAN+rVV10 single point with band energies (12 atoms, 36 k-points, bands at 55 k-points): 5 s on 16 vCPUs (AMD EPYC).", "r²SCAN+rVV10 single point with band energies, 3 runs (12 atoms, 36 k-points): from 12 s (bands at 4 k-points) to 27 s (bands at 40 k-points) on 4 vCPUs (Intel Xeon), summing to 58 s.", "r²SCAN+rVV10 single point (12 atoms, 36 k-points): 11 s on 4 vCPUs (Intel Xeon).", "r²SCAN+rVV10+SOC single point with band energies, 2 runs (12 atoms, 36 k-points): 8 s (bands at 13 k-points) and 18 s (with a search for the band edges over many further k-points) on 16 vCPUs.", "Together these used 22 vCPU-minutes."]}}